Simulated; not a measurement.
{"material": "amorphous SiSnO₄ on Ge", "family": "amorphous insulators on silicon, germanium and other cubic channels", "design": {"channel": "Ge", "host": "Si", "guest": "Sn", "share": 0.5, "nitrogen": 0}, "what": "one periodic stack of amorphous SiSnO₄ and Ge(001), with two interfaces", "formula": "Sn23Ge88O108Si23", "method": "A stack is periodic, with two abrupt interfaces on Ge(001), and has no native oxide, interlayer, hydrogen or fixed charge. The insulator has just enough extra anions to take the electrons of the faces' cut bonds. The insulator was melted and quenched between the faces by the learned potential PET-MAD, with every mass set to 25 u, under restraints that keep the channel whole, its back bonds free of anions, the anions apart and the film unpolarised. Then r²SCAN relaxed it for up to about eight steps at one k-point, with the channel's inner planes held, and lined up the two sides by the potentials at their atoms. The insulator's edges are medians over 6 cells of the glass alone, which PET-MAD quenched and r²SCAN relaxed. They are from PBE0 with 1/ε∞ of exact exchange, in one snapshot of PET-MAD's zero-point and 300 K vibrations. The channel's edges are HSE06's at r²SCAN's lattice, with the valence edge raised as spin–orbit coupling raises r²SCAN's. The code is our DFT code, but for the channel's lattice and spin–orbit shift and the glass's ε∞, which are VASP's.", "check_against_measurements": {"summary": "This method failed its check, against internal photoemission from one group on 12 channels and photoemission from seven groups on silicon. Between channels, a change in the insulator's conduction edge over the channel's valence edge was 0.68 eV off (root mean square), where 0.5 was allowed and predicting no change gives 0.70. A change of insulator was 0.69 eV off for electrons, against 0.64, and 0.87 for holes, against 0.92. Without silica, both were about twice as far off as predicting no change. Against internal photoemission, the conduction edges of insulators other than silica lay 0.5 eV too low on silicon, on average, and 0.5 eV too high on germanium. Barriers for holes were 0.7 eV too high on average, and Al₂O₃'s and HfO₂'s on silicon 0.9 to 2.3 eV too high. Nine of the alloy channels weren't compared, SiGe among them. The channel's gap, which the barrier for electrons subtracts, is unchecked, as are the density, the permittivity and the bonds.", "properties": {}}, "caveats": ["The potential feels no long-range field, and it sets where the ions near the interface end up, and so the interface's dipole. Melting eight pairs again in r²SCAN moved their mean barriers by up to 0.7 eV, and the standard errors leave that out.", "A stack has a gap if r²SCAN gives it over 0.3 eV at its one k-point. The others are averaged in, and the mean is unsound if they are the majority.", "By our own rule, a cell is partly crystallised if its cations' strongest Bragg peak is over half a perfect crystal's. Glassy ones have 0.15 to 0.4 of it, and some lie between.", "The hybrid's gaps of these glasses can miss those of real films by about 2 eV either way. Silica's is 9.9 eV against a measured 8.9 (Afanas'ev and Stesmans, 2000)."], "this_stack": {"electron_barrier_ev": null, "hole_barrier_ev": null, "r2scan_gap_at_one_k_point_ev": 0.29}, "mean_of_all_stacks": {"electron_barrier_ev": null, "hole_barrier_ev": null, "percent_with_a_gap": 30.0}, "partly_crystallised": false, "strongest_bragg_peak_of_the_cations": 0.207, "mean_atom_of_the_channel_faces": {"bonds_to_insulator_anions": 2.125, "bonds_to_insulator_cations": 0.0, "bonds_along_the_face": 0.0, "share_with_under_four_bonds": 0.0}, "largest_force_left_ev_angstrom": 0.085, "quench_ps": 13.8, "structure_from_learned_potential": {"lattice_angstrom": [[11.361, 0.0, 0.0], [0.0, 11.361, 0.0], [0.0, 0.0, 34.558]], "sites_fractional": [["Ge", 0.0371, 0.0149, 0.4122], ["Ge", 0.2484, 0.2305, 0.4213], ["Ge", 0.0262, 0.5255, 0.4151], ["Ge", 0.2457, 0.7235, 0.4094], ["Ge", 0.5317, 0.9967, 0.4144], ["Ge", 0.7316, 0.2166, 0.4114], ["Ge", 0.4938, 0.4915, 0.4122], ["Ge", 0.7363, 0.7621, 0.408], ["Ge", 0.1314, 0.3698, 0.3762], ["Ge", 0.3816, 0.1203, 0.3763], ["Ge", 0.1377, 0.8726, 0.3703], ["Ge", 0.3785, 0.616, 0.3672], ["Ge", 0.6354, 0.375, 0.3724], ["Ge", 0.8821, 0.1161, 0.3722], ["Ge", 0.6231, 0.8777, 0.3635], ["Ge", 0.8792, 0.6307, 0.3733], ["Ge", 0.0014, 0.2518, 0.3321], ["Ge", 0.258, 0.0032, 0.3306], ["Ge", 0.0017, 0.7536, 0.3304], ["Ge", 0.2463, 0.4927, 0.3297], ["Ge", 0.5007, 0.251, 0.3321], ["Ge", 0.7553, 0.0029, 0.3279], ["Ge", 0.497, 0.7476, 0.3276], ["Ge", 0.7562, 0.5034, 0.3309], ["Ge", 0.125, 0.125, 0.2877], ["Ge", 0.375, 0.375, 0.2877], ["Ge", 0.125, 0.625, 0.2877], ["Ge", 0.375, 0.875, 0.2877], ["Ge", 0.625, 0.125, 0.2877], ["Ge", 0.875, 0.375, 0.2877], ["Ge", 0.625, 0.625, 0.2877], ["Ge", 0.875, 0.875, 0.2877], ["Ge", 0.0, 0.0, 0.2466], ["Ge", 0.25, 0.25, 0.2466], ["Ge", 0.0, 0.5, 0.2466], ["Ge", 0.25, 0.75, 0.2466], ["Ge", 0.5, 0.0, 0.2466], ["Ge", 0.75, 0.25, 0.2466], ["Ge", 0.5, 0.5, 0.2466], ["Ge", 0.75, 0.75, 0.2466], ["Ge", 0.125, 0.375, 0.2055], ["Ge", 0.375, 0.125, 0.2055], ["Ge", 0.125, 0.875, 0.2055], ["Ge", 0.375, 0.625, 0.2055], ["Ge", 0.625, 0.375, 0.2055], ["Ge", 0.875, 0.125, 0.2055], ["Ge", 0.625, 0.875, 0.2055], ["Ge", 0.875, 0.625, 0.2055], ["Ge", 0.0, 0.25, 0.1644], ["Ge", 0.25, 0.0, 0.1644], ["Ge", 0.0, 0.75, 0.1644], ["Ge", 0.25, 0.5, 0.1644], ["Ge", 0.5, 0.25, 0.1644], ["Ge", 0.75, 0.0, 0.1644], ["Ge", 0.5, 0.75, 0.1644], ["Ge", 0.75, 0.5, 0.1644], ["Ge", 0.125, 0.125, 0.1233], ["Ge", 0.375, 0.375, 0.1233], ["Ge", 0.125, 0.625, 0.1233], ["Ge", 0.375, 0.875, 0.1233], ["Ge", 0.625, 0.125, 0.1233], ["Ge", 0.875, 0.375, 0.1233], ["Ge", 0.625, 0.625, 0.1233], ["Ge", 0.875, 0.875, 0.1233], ["Ge", 0.0002, 0.0005, 0.0822], ["Ge", 0.2502, 0.251, 0.0824], ["Ge", 0.9925, 0.5071, 0.0836], ["Ge", 0.2518, 0.7501, 0.0811], ["Ge", 0.5051, 0.9989, 0.0811], ["Ge", 0.75, 0.2538, 0.0812], ["Ge", 0.498, 0.5018, 0.0806], ["Ge", 0.7532, 0.7521, 0.081], ["Ge", 0.1078, 0.3711, 0.0465], ["Ge", 0.3807, 0.1304, 0.0424], ["Ge", 0.1255, 0.878, 0.0416], ["Ge", 0.38, 0.631, 0.0381], ["Ge", 0.6301, 0.3849, 0.0398], ["Ge", 0.8791, 0.1285, 0.042], ["Ge", 0.6416, 0.8834, 0.039], ["Ge", 0.8867, 0.6403, 0.0398], ["Ge", 0.0008, 0.2427, 0.9928], ["Ge", 0.2764, 0.9832, 0.0033], ["Ge", 0.0107, 0.7705, 0.9889], ["Ge", 0.2324, 0.4995, 0.0062], ["Ge", 0.5264, 0.2348, 0.0015], ["Ge", 0.7484, 0.0282, 0.9937], ["Ge", 0.502, 0.7763, 0.9982], ["Ge", 0.7534, 0.5198, 0.9994], ["O", 0.7902, 0.0969, 0.6925], ["O", 0.6593, 0.0007, 0.5701], ["Si", 0.0891, 0.5055, 0.7305], ["O", 0.1486, 0.0013, 0.6405], ["Sn", 0.6841, 0.9636, 0.7001], ["O", 0.0345, 0.8496, 0.874], ["O", 0.7179, 0.8348, 0.6649], ["Sn", 0.135, 0.3132, 0.6688], ["O", 0.5556, 0.7908, 0.9495], ["O", 0.3881, 0.1206, 0.7988], ["O", 0.8163, 0.6226, 0.8057], ["Sn", 0.9838, 0.5019, 0.9451], ["O", 0.5188, 0.9089, 0.4555], ["O", 0.4165, 0.3586, 0.4227], ["O", 0.8815, 0.1954, 0.9629], ["O", 0.9124, 0.7102, 0.7016], ["O", 0.5245, 0.4228, 0.6516], ["Sn", 0.6584, 0.3414, 0.6813], ["O", 0.2238, 0.9948, 0.7736], ["O", 0.2986, 0.3651, 0.6766], ["Si", 0.9186, 0.8363, 0.7235], ["O", 0.0913, 0.1024, 0.9112], ["Sn", 0.468, 0.3727, 0.5877], ["O", 0.8602, 0.8665, 0.592], ["O", 0.8946, 0.0158, 0.8819], ["Si", 0.9466, 0.5671, 0.8061], ["O", 0.0631, 0.3637, 0.9677], ["O", 0.7963, 0.2729, 0.4531], ["O", 0.2071, 0.9199, 0.6997], ["Si", 0.3613, 0.3381, 0.9457], ["O", 0.1853, 0.6867, 0.8912], ["O", 0.3738, 0.0679, 0.6605], ["Sn", 0.8044, 0.0596, 0.5466], ["O", 0.0059, 0.9414, 0.4554], ["O", 0.6291, 0.1269, 0.99], ["O", 0.3276, 0.3903, 0.9877], ["O", 0.242, 0.0208, 0.85], ["O", 0.9106, 0.1207, 0.5875], ["O", 0.7429, 0.4633, 0.8679], ["O", 0.6016, 0.1957, 0.8092], ["O", 0.8186, 0.0322, 0.7999], ["Si", 0.3142, 0.0034, 0.8103], ["O", 0.8488, 0.9382, 0.5095], ["Sn", 0.1626, 0.2039, 0.7585], ["Si", 0.9895, 0.6594, 0.666], ["O", 0.321, 0.7429, 0.74], ["O", 0.088, 0.7614, 0.6536], ["Si", 0.1119, 0.7422, 0.8532], ["Si", 0.1903, 0.1302, 0.9427], ["O", 0.7954, 0.8841, 0.7389], ["Sn", 0.8874, 0.5739, 0.5], ["O", 0.5793, 0.6163, 0.8961], ["O", 0.6331, 0.6789, 0.4354], ["O", 0.4447, 0.5579, 0.7617], ["Si", 0.2064, 0.6885, 0.9388], ["O", 0.7918, 0.8795, 0.4363], ["O", 0.3847, 0.3665, 0.5377], ["O", 0.7689, 0.4442, 0.5046], ["Si", 0.4625, 0.2366, 0.8074], ["Si", 0.3428, 0.6043, 0.7328], ["O", 0.1594, 0.568, 0.9625], ["Sn", 0.6917, 0.8894, 0.6119], ["O", 0.1297, 0.1275, 0.4283], ["O", 0.9516, 0.6751, 0.9495], ["O", 0.1932, 0.792, 0.8191], ["O", 0.018, 0.825, 0.7579], ["O", 0.5894, 0.0141, 0.6473], ["O", 0.9763, 0.9279, 0.6911], ["Sn", 0.4047, 0.6462, 0.8884], ["O", 0.7608, 0.6695, 0.5302], ["O", 0.2785, 0.0231, 0.9535], ["O", 0.1425, 0.6223, 0.428], ["O", 0.0873, 0.3623, 0.7239], ["O", 0.6086, 0.9339, 0.839], ["O", 0.2665, 0.2447, 0.9282], ["Si", 0.5308, 0.4449, 0.7642], ["O", 0.5887, 0.3044, 0.4864], ["O", 0.7587, 0.0073, 0.9414], ["Sn", 0.6501, 0.0258, 0.7935], ["O", 0.3774, 0.5779, 0.688], ["O", 0.692, 0.2057, 0.882], ["Sn", 0.6054, 0.6278, 0.5517], ["Sn", 0.4902, 0.7344, 0.4659], ["Si", 0.094, 0.8959, 0.6676], ["Si", 0.2439, 0.0431, 0.6744], ["Si", 0.0165, 0.3748, 0.8618], ["O", 0.3466, 0.5541, 0.8444], ["O", 0.0647, 0.5509, 0.6863], ["O", 0.9987, 0.5549, 0.7624], ["Si", 0.3869, 0.4653, 0.6586], ["O", 0.7701, 0.2173, 0.5264], ["O", 0.5526, 0.2033, 0.6847], ["O", 0.972, 0.5981, 0.5495], ["O", 0.5638, 0.7129, 0.8197], ["O", 0.9553, 0.1557, 0.7469], ["O", 0.9271, 0.8915, 0.972], ["O", 0.9581, 0.4358, 0.8241], ["Si", 0.8773, 0.1959, 0.7074], ["O", 0.4257, 0.2908, 0.8485], ["O", 0.4935, 0.7205, 0.5223], ["O", 0.8054, 0.3153, 0.7137], ["O", 0.8316, 0.2611, 0.7992], ["O", 0.602, 0.4682, 0.5701], ["O", 0.2837, 0.2537, 0.47], ["O", 0.1471, 0.7971, 0.9605], ["O", 0.9286, 0.2736, 0.8769], ["Si", 0.8909, 0.8691, 0.4712], ["Si", 0.501, 0.1305, 0.6482], ["O", 0.671, 0.6149, 0.9688], ["Si", 0.7293, 0.3115, 0.4937], ["O", 0.9196, 0.7307, 0.4745], ["O", 0.8329, 0.4397, 0.965], ["O", 0.3522, 0.4817, 0.6134], ["Sn", 0.9062, 0.2605, 0.6192], ["O", 0.6123, 0.4505, 0.8048], ["O", 0.9702, 0.4818, 0.4593], ["O", 0.7529, 0.7533, 0.9062], ["Sn", 0.7222, 0.3154, 0.8389], ["O", 0.0253, 0.1179, 0.8155], ["O", 0.4086, 0.8964, 0.8062], ["O", 0.445, 0.33, 0.7726], ["O", 0.3598, 0.4426, 0.9133], ["O", 0.4874, 0.278, 0.9536], ["Sn", 0.2977, 0.3973, 0.8615], ["O", 0.3253, 0.7641, 0.4502], ["O", 0.1479, 0.3253, 0.8487], ["O", 0.3474, 0.6771, 0.9413], ["O", 0.6301, 0.11, 0.4287], ["O", 0.1247, 0.1484, 0.9846], ["O", 0.3817, 0.8707, 0.0029], ["O", 0.4713, 0.5397, 0.4618], ["O", 0.7528, 0.326, 0.6318], ["O", 0.4339, 0.8099, 0.8746], ["Sn", 0.8652, 0.6967, 0.5806], ["Sn", 0.1888, 0.829, 0.761], ["O", 0.0623, 0.342, 0.6183], ["O", 0.9745, 0.2119, 0.6725], ["O", 0.6704, 0.7164, 0.5969], ["Si", 0.6449, 0.6945, 0.9308], ["Si", 0.9032, 0.1421, 0.792], ["O", 0.4821, 0.2088, 0.6093], ["Sn", 0.674, 0.5914, 0.8368], ["Sn", 0.8692, 0.8771, 0.9179], ["Si", 0.5049, 0.8354, 0.8352], ["O", 0.9142, 0.6178, 0.6299], ["O", 0.0433, 0.4764, 0.8933], ["O", 0.1917, 0.1583, 0.6973], ["O", 0.6076, 0.4358, 0.7266], ["Sn", 0.4239, 0.3553, 0.4831], ["O", 0.5777, 0.0047, 0.7435], ["O", 0.2196, 0.5403, 0.7451], ["Sn", 0.8316, 0.1602, 0.9104], ["Sn", 0.0701, 0.0236, 0.8615], ["O", 0.0263, 0.6465, 0.8349]]}, "structure_after_r2scan": {"lattice_angstrom": [[11.361, 0.0, 0.0], [0.0, 11.361, 0.0], [0.0, 0.0, 34.558]], "sites_fractional": [["Ge", 0.0255, 0.0066, 0.4123], ["Ge", 0.239, 0.2208, 0.419], ["Ge", 0.0183, 0.5232, 0.4143], ["Ge", 0.2368, 0.7223, 0.4083], ["Ge", 0.5267, 0.9931, 0.4129], ["Ge", 0.7269, 0.2149, 0.4109], ["Ge", 0.4858, 0.4909, 0.4113], ["Ge", 0.7277, 0.7559, 0.4072], ["Ge", 0.126, 0.3675, 0.3758], ["Ge", 0.3774, 0.1163, 0.3744], ["Ge", 0.1303, 0.871, 0.3695], ["Ge", 0.3733, 0.6167, 0.3665], ["Ge", 0.6304, 0.3747, 0.3726], ["Ge", 0.8769, 0.1146, 0.3719], ["Ge", 0.6205, 0.875, 0.3621], ["Ge", 0.8727, 0.6277, 0.3724], ["Ge", 0.9993, 0.2489, 0.3318], ["Ge", 0.2539, 0.9997, 0.33], ["Ge", 0.9979, 0.7502, 0.3302], ["Ge", 0.2435, 0.4896, 0.3298], ["Ge", 0.4987, 0.249, 0.3321], ["Ge", 0.7533, 0.0014, 0.3277], ["Ge", 0.4939, 0.7454, 0.327], ["Ge", 0.7521, 0.4999, 0.3305], ["Ge", 0.125, 0.125, 0.2877], ["Ge", 0.375, 0.375, 0.2877], ["Ge", 0.125, 0.625, 0.2877], ["Ge", 0.375, 0.875, 0.2877], ["Ge", 0.625, 0.125, 0.2877], ["Ge", 0.875, 0.375, 0.2877], ["Ge", 0.625, 0.625, 0.2877], ["Ge", 0.875, 0.875, 0.2877], ["Ge", 0.0, 0.0, 0.2466], ["Ge", 0.25, 0.25, 0.2466], ["Ge", 0.0, 0.5, 0.2466], ["Ge", 0.25, 0.75, 0.2466], ["Ge", 0.5, 0.0, 0.2466], ["Ge", 0.75, 0.25, 0.2466], ["Ge", 0.5, 0.5, 0.2466], ["Ge", 0.75, 0.75, 0.2466], ["Ge", 0.125, 0.375, 0.2055], ["Ge", 0.375, 0.125, 0.2055], ["Ge", 0.125, 0.875, 0.2055], ["Ge", 0.375, 0.625, 0.2055], ["Ge", 0.625, 0.375, 0.2055], ["Ge", 0.875, 0.125, 0.2055], ["Ge", 0.625, 0.875, 0.2055], ["Ge", 0.875, 0.625, 0.2055], ["Ge", 0.0, 0.25, 0.1644], ["Ge", 0.25, 0.0, 0.1644], ["Ge", 0.0, 0.75, 0.1644], ["Ge", 0.25, 0.5, 0.1644], ["Ge", 0.5, 0.25, 0.1644], ["Ge", 0.75, 0.0, 0.1644], ["Ge", 0.5, 0.75, 0.1644], ["Ge", 0.75, 0.5, 0.1644], ["Ge", 0.125, 0.125, 0.1233], ["Ge", 0.375, 0.375, 0.1233], ["Ge", 0.125, 0.625, 0.1233], ["Ge", 0.375, 0.875, 0.1233], ["Ge", 0.625, 0.125, 0.1233], ["Ge", 0.875, 0.375, 0.1233], ["Ge", 0.625, 0.625, 0.1233], ["Ge", 0.875, 0.875, 0.1233], ["Ge", 0.0006, 0.0017, 0.0813], ["Ge", 0.2449, 0.2546, 0.0812], ["Ge", 0.9905, 0.5079, 0.0826], ["Ge", 0.2515, 0.7508, 0.0818], ["Ge", 0.4994, 0.0016, 0.0819], ["Ge", 0.7528, 0.2498, 0.0811], ["Ge", 0.4963, 0.5008, 0.0813], ["Ge", 0.7495, 0.7554, 0.0832], ["Ge", 0.0969, 0.3676, 0.0425], ["Ge", 0.3732, 0.1273, 0.0409], ["Ge", 0.1334, 0.8808, 0.0407], ["Ge", 0.3724, 0.6263, 0.0386], ["Ge", 0.6252, 0.3793, 0.0408], ["Ge", 0.8824, 0.1294, 0.0384], ["Ge", 0.6296, 0.8774, 0.0413], ["Ge", 0.8805, 0.649, 0.0404], ["Ge", 0.9938, 0.2509, 0.9877], ["Ge", 0.2833, 0.9776, 0.9986], ["Ge", 0.0168, 0.7726, 0.9918], ["Ge", 0.2269, 0.4963, 0.0065], ["Ge", 0.5263, 0.2267, 0.0034], ["Ge", 0.739, 0.0164, 0.9991], ["Ge", 0.4931, 0.7674, 0.0008], ["Ge", 0.7485, 0.5178, 0.004], ["O", 0.754, 0.0657, 0.6876], ["O", 0.6217, 0.9761, 0.566], ["Si", 0.0399, 0.484, 0.7276], ["O", 0.104, 0.9757, 0.6362], ["Sn", 0.6466, 0.9363, 0.6993], ["O", 0.02, 0.8277, 0.8706], ["O", 0.6709, 0.8094, 0.6627], ["Sn", 0.0868, 0.2958, 0.667], ["O", 0.5607, 0.7393, 0.9553], ["O", 0.3684, 0.0945, 0.7937], ["O", 0.7884, 0.6062, 0.8091], ["Sn", 0.9712, 0.5027, 0.9478], ["O", 0.5133, 0.9041, 0.4537], ["O", 0.4058, 0.3589, 0.4202], ["O", 0.8656, 0.1954, 0.9618], ["O", 0.8721, 0.6858, 0.6992], ["O", 0.4779, 0.3968, 0.647], ["Sn", 0.6104, 0.3172, 0.6799], ["O", 0.1959, 0.9724, 0.7694], ["O", 0.251, 0.346, 0.6704], ["Si", 0.8843, 0.8112, 0.7213], ["O", 0.0902, 0.1058, 0.9049], ["Sn", 0.4389, 0.3529, 0.5854], ["O", 0.8205, 0.8587, 0.5906], ["O", 0.8884, 0.9908, 0.8887], ["Si", 0.9153, 0.545, 0.8058], ["O", 0.0513, 0.3485, 0.9514], ["O", 0.7953, 0.2608, 0.4533], ["O", 0.1694, 0.8993, 0.6952], ["Si", 0.3634, 0.3317, 0.9461], ["O", 0.1584, 0.6616, 0.8901], ["O", 0.3282, 0.0486, 0.654], ["Sn", 0.7749, 0.0287, 0.5465], ["O", 0.9957, 0.9276, 0.4549], ["O", 0.6293, 0.1226, 0.9888], ["O", 0.3205, 0.3879, 0.986], ["O", 0.219, 0.0015, 0.8451], ["O", 0.8681, 0.0992, 0.5888], ["O", 0.6845, 0.4246, 0.8641], ["O", 0.5725, 0.1767, 0.8101], ["O", 0.7837, 0.0023, 0.7998], ["Si", 0.2898, 0.9811, 0.8056], ["O", 0.8378, 0.9144, 0.5099], ["Sn", 0.1253, 0.1734, 0.7554], ["Si", 0.9452, 0.6348, 0.6629], ["O", 0.2883, 0.7271, 0.7331], ["O", 0.049, 0.7335, 0.6518], ["Si", 0.092, 0.7172, 0.8507], ["Si", 0.1813, 0.1314, 0.9391], ["O", 0.7616, 0.859, 0.7369], ["Sn", 0.8771, 0.5588, 0.4997], ["O", 0.5702, 0.6036, 0.8919], ["O", 0.6199, 0.6736, 0.4328], ["O", 0.3876, 0.5292, 0.756], ["Si", 0.1937, 0.6788, 0.9364], ["O", 0.782, 0.8742, 0.4353], ["O", 0.371, 0.3431, 0.5335], ["O", 0.7858, 0.4114, 0.5113], ["Si", 0.433, 0.2163, 0.8044], ["Si", 0.2971, 0.5868, 0.726], ["O", 0.1452, 0.5625, 0.9626], ["Sn", 0.6483, 0.8717, 0.6103], ["O", 0.1199, 0.1199, 0.4263], ["O", 0.944, 0.6815, 0.9502], ["O", 0.1718, 0.7655, 0.8155], ["O", 0.9883, 0.7984, 0.754], ["O", 0.5463, 0.991, 0.6443], ["O", 0.9379, 0.9016, 0.688], ["Sn", 0.3924, 0.614, 0.8876], ["O", 0.7354, 0.6427, 0.5268], ["O", 0.2709, 0.026, 0.9497], ["O", 0.1335, 0.6208, 0.4263], ["O", 0.0518, 0.3407, 0.7231], ["O", 0.5701, 0.9101, 0.8376], ["O", 0.2649, 0.2461, 0.9243], ["Si", 0.4875, 0.4283, 0.7592], ["O", 0.5885, 0.3135, 0.4816], ["O", 0.7471, 0.9792, 0.9472], ["Sn", 0.6139, 0.0062, 0.794], ["O", 0.3304, 0.5582, 0.6813], ["O", 0.6691, 0.1531, 0.8825], ["Sn", 0.577, 0.6089, 0.5481], ["Sn", 0.4789, 0.7313, 0.464], ["Si", 0.0556, 0.8699, 0.6645], ["Si", 0.2, 0.0218, 0.6693], ["Si", 0.9679, 0.3689, 0.8658], ["O", 0.316, 0.5236, 0.8459], ["O", 0.008, 0.5169, 0.6822], ["O", 0.951, 0.5278, 0.7604], ["Si", 0.3406, 0.4448, 0.6526], ["O", 0.7391, 0.1829, 0.5233], ["O", 0.5058, 0.1787, 0.6817], ["O", 0.956, 0.6091, 0.5479], ["O", 0.5326, 0.6891, 0.8154], ["O", 0.9157, 0.1241, 0.7446], ["O", 0.9338, 0.894, 0.9747], ["O", 0.9233, 0.4131, 0.8234], ["Si", 0.8316, 0.1671, 0.7066], ["O", 0.3816, 0.2637, 0.8445], ["O", 0.4763, 0.7164, 0.5204], ["O", 0.7486, 0.2778, 0.7151], ["O", 0.804, 0.2301, 0.7979], ["O", 0.5723, 0.4525, 0.5685], ["O", 0.2838, 0.236, 0.4671], ["O", 0.1448, 0.7921, 0.958], ["O", 0.8815, 0.2566, 0.8754], ["Si", 0.8799, 0.8546, 0.4699], ["Si", 0.4587, 0.1076, 0.6442], ["O", 0.7012, 0.5565, 0.9555], ["Si", 0.7256, 0.2933, 0.494], ["O", 0.8992, 0.7138, 0.4709], ["O", 0.8719, 0.433, 0.9888], ["O", 0.3129, 0.4603, 0.6069], ["Sn", 0.8592, 0.2417, 0.6182], ["O", 0.5709, 0.4435, 0.7965], ["O", 0.9624, 0.4739, 0.4581], ["O", 0.7431, 0.7396, 0.9057], ["Sn", 0.7111, 0.2705, 0.8434], ["O", 0.995, 0.0841, 0.8136], ["O", 0.3782, 0.8697, 0.8015], ["O", 0.4173, 0.3035, 0.768], ["O", 0.3723, 0.4301, 0.9117], ["O", 0.4845, 0.2666, 0.9551], ["Sn", 0.2694, 0.3697, 0.8676], ["O", 0.3147, 0.7632, 0.4494], ["O", 0.1058, 0.3306, 0.8604], ["O", 0.3332, 0.6593, 0.9386], ["O", 0.6219, 0.1093, 0.4262], ["O", 0.1157, 0.1503, 0.9803], ["O", 0.3943, 0.8763, 0.9872], ["O", 0.4612, 0.5359, 0.4613], ["O", 0.7084, 0.3104, 0.6313], ["O", 0.3989, 0.778, 0.8705], ["Sn", 0.8315, 0.6896, 0.5773], ["Sn", 0.1589, 0.8049, 0.7589], ["O", 0.0142, 0.323, 0.6163], ["O", 0.9267, 0.1989, 0.6722], ["O", 0.6398, 0.7006, 0.5927], ["Si", 0.6466, 0.6607, 0.929], ["Si", 0.8719, 0.1088, 0.7909], ["O", 0.4488, 0.1862, 0.6052], ["Sn", 0.6379, 0.561, 0.8321], ["Sn", 0.8639, 0.8477, 0.9243], ["Si", 0.4708, 0.8077, 0.8319], ["O", 0.8685, 0.6034, 0.6261], ["O", 0.9466, 0.4824, 0.8929], ["O", 0.148, 0.1366, 0.6928], ["O", 0.5583, 0.4273, 0.7196], ["Sn", 0.4184, 0.345, 0.4796], ["O", 0.5473, 0.9862, 0.7429], ["O", 0.166, 0.5398, 0.7376], ["Sn", 0.8058, 0.1277, 0.9151], ["Sn", 0.0514, 0.0021, 0.8618], ["O", 0.0089, 0.6215, 0.8305]]}, "definitions": "The barrier for holes is the channel's valence edge less the insulator's, and that for electrons is the insulator's conduction edge less the channel's. By our own rule, the glass's valence edge passes over one filled level for every 20 anions, which in oxides usually puts it 0.2 to 0.7 eV under the highest, and with nitrogen can put it further. Its conduction edge passes over up to as many empty levels that are spread over fewer than ten atoms.", "notes_on_the_results": {"why_null": "Most of this design's stacks have no gap, so charge can cross their interfaces and pin the line-up. The mean barriers are left null, as are those of each stack with no gap."}, "run_times": ["r²SCAN and HSE06 on the channel's crystal in our DFT code (8 atoms): 44 s on 16 vCPUs (Intel Xeon).", "melt, quench and vibrations of the glass with PET-MAD, 6 runs (114 atoms): 2,376 to 2,597 s each on 4 vCPUs (AMD EPYC).", "r²SCAN relaxation of the glass in our DFT code, 6 runs (114 atoms): 171 to 1,532 s each on 16 vCPUs (AMD EPYC, Intel Xeon).", "levels of the glass in our DFT code, once with HSE06 and twice with dielectric-dependent PBE0, 6 runs (114 atoms): 334 to 746 s each on 16 vCPUs (AMD EPYC, Intel Xeon).", "melt and quench of the insulator on the channel with PET-MAD, 10 runs (242 atoms): 698 to 1,727 s each on 16 vCPUs (AMD EPYC, Intel Xeon).", "r²SCAN relaxation of the stack in our DFT code, 10 runs (242 atoms): 333 to 1,221 s each on 16 vCPUs (AMD EPYC, Intel Xeon)."]}